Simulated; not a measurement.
{"formula": "Co2Sn3", "space_group": "P6_3/mmc", "property": "Mössbauer parameters", "of": {"nucleus": "119Sn"}, "method": {"name": "r²SCAN", "program": "dft", "known_error": "In our tests its isomer shifts missed 27 measured ones by 0.12 mm/s on average, and its splittings were typically a quarter off, and too large for tin(II)."}, "notes": ["The parameters are for atoms at rest. Velocities are for the γ ray of 23.87 keV. The splitting has the sign of eQVzz, for the excited level's tabulated quadrupole moment Q of −132 mb (Stone, IAEA, INDC(NDS)-0833, 2021). A site's number counts its element's sites in the structure's order.", "The hyperfine field rests on the calculated magnetic order, leaves out its orbital and dipolar parts, and isn't given as a value. At Sb in Pd₂MnSb it was 15% too large (Phys. Rev. C 13, OSTI 7362589).", "The isomer shift is against CaSnO₃ or SnO₂, from the density at the nucleus by a straight line that is fitted to the measured shifts of 27 sites. How well it ranks similar crystals hasn't been tested.", "Spin–orbit coupling is left out, which can move the gradients at and beside Sn. In our tests it moved some heavy elements' by next to nothing, and Bi's in Bi₂Se₃ by over half.", "The gradients are those of the magnetic state, whose order, uneven filling of the orbitals or slight distortion can give a site a gradient or an asymmetry that the structure's symmetry forbids.", "The remaining notes are on the crystal's structure and ground state.", "r²SCAN puts the magnetic metals Cr, Fe and Co too low in energy beside many of their compounds, so one that has been made can seem unstable, most of all where that element is among its competing phases. r²SCAN puts grey tin, the reference for Sn, about 0.1 eV per atom too far below white tin, the metal (against the real difference in Mehl et al., arXiv:2010.07168). So a metal's formation energy can be about 0.1 eV too high for each Sn atom, as our fit to measured intermetallics also finds, with a wide scatter. That changes its energy above the hull only where elemental Sn is a competing phase.", "r²SCAN can give a metal moments that are too large, or that the real one lacks, and can choose the wrong order."], "structure": {"cell": {"a": 4.19, "c": 12.395}, "sites": [["Co", "4f", "1/3", "2/3", 0.1556], ["Sn", "2b", 0, 0, 0.25], ["Sn", "4f", "1/3", "2/3", 0.5701]], "relaxed_in": "r²SCAN", "starting_structure": "a calculated one from the Alexandria database"}, "values": {"sites": {"Sn1": {"isomer_shift_mm_per_s": 1.88, "quadrupole_splitting_mm_per_s": -1.6, "Vzz_1e21_V_per_m2": 19.3, "asymmetry": 0, "Vzz_axis": "along c", "contact_hyperfine_field_T": null}, "Sn2": {"isomer_shift_mm_per_s": 1.9, "quadrupole_splitting_mm_per_s": -0.21, "Vzz_1e21_V_per_m2": 2.49, "asymmetry": 0, "Vzz_axis": "along c (towards a neighbouring Co)", "contact_hyperfine_field_T": null}}, "mean_isomer_shift_mm_per_s": 1.89}, "ground_state": {"method": "r²SCAN", "program": "dft", "energy_above_hull_meV_per_atom": 89, "magnetic_order": "antiferromagnetic"}, "notes_on_the_results": {"notes": ["At Sn1 the calculation gives a contact hyperfine field of size 19.7 T.", "At Sn2 the calculation gives a contact hyperfine field of size 16.2 T.", "By Löwdin's projections, Sn1's valence shell holds 1.50 s and 2.73 p electrons, of which the p orbital along the axis of Vzz holds 0.78 electrons, and the two across it 0.98 each on average; Sn2's valence shell holds 1.44 s and 2.69 p electrons, of which the p orbital along the axis of Vzz holds 0.90 electrons, and the two across it 0.90 each on average. These counts move charge from anions to cations, so they compare only between sites with like neighbours, and to about 0.03 electron. In our tests such counts followed large changes of a gradient, but not always those of about 10%. In a few test crystals an s electron was worth about +3.6 mm/s of shift, and a p electron −0.4."]}, "run_times": {"this_property": ["r²SCAN single point with electric field gradients, 2 runs (10 atoms, spin-polarised): 68 s (1,350 k-points) and 94 s (2,800 k-points) on 16 vCPUs (AMD EPYC).", "r²SCAN single point (10 atoms, 576 k-points, spin-polarised): 2.5 min on 4 vCPUs (AMD EPYC).", "Together these used 53 vCPU-minutes."]}}